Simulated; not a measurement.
{"title": "A matched pair for the selective deposition of HfO₂: HfCl₄, with Si(nPr)(OMe)₃ as the inhibitor, on Cu(111) and on ZrO₂", "precursor": "HfCl₄ [hafnium tetrachloride]", "inhibitor": "Si(nPr)(OMe)₃ [trimethoxy(propyl)silane]", "series": ["Selective deposition: HfCl₄ [hafnium tetrachloride], after each inhibitor, on two surfaces. The first is bare Cu(111), and the second is hydroxylated monoclinic ZrO₂(-111), with 4.5 bridging OH per nm²", "Selective deposition: HfCl₄ [hafnium tetrachloride], after Si(nPr)(OMe)₃ [trimethoxy(propyl)silane], on two surfaces. The first is bare Cu(111), and the second is each member in turn"], "method": "Plane-wave PAW DFT, on periodic slabs. Learned potentials quenched any glass and proposed the poses and paths, and r²SCAN+rVV10 refined the lowest, so it gives the structures, bond lengths and charges. The other functionals' energies are single points on those structures, with hybrids only where the slab has a gap. A lower pose or path may exist, and only a few sorts of first reaction were searched. On a layer those were up to three sorts at what is left of the surface, and one attack on the inhibitor.", "known_errors": "Such calculations failed our test of whether they predict a measured selectivity. A kinetic rule, which we fixed beforehand, turned their energies into a call of growth on one surface, on the other, or with no selectivity. It was right for 22 of 50 published cases (44%), where always saying “no selectivity” is right for 25. Of the 25 selective cases it got 6 and had 3 backwards, and it called 9 of the other 25 selective. Where all the functionals agreed it was right for 19 of 38. On 24 further cases it got 11, as does that same guess. This tests the slabs, the energies and that rule together, and says nothing of any one energy's accuracy. The simpler comparisons of rates that are given here weren't tested themselves, and neither they nor the methods' agreement should be read as a forecast of whether or where a film grows. Each surface is one small, ideal patch, which is taken to stay as it is. A rate is that of the most reactive site that was found, however scarce, so a face with few such sites can seem as reactive as one with many. Steps, grain boundaries, dirt, later reactions, the precursor's decomposition in the gas and the growth of nuclei are left out, so a ratio of first steps' rates isn't a film's selectivity. This method's transition states missed our check against measurements: r²SCAN+rVV10 put 18 of 19, mostly of small molecules on silicon and metals, lower against the gas than experiments do, and was off by 0.38 eV on average (76% of their mean size, or 3.7 decades in a rate at 250 °C), and rev-vdW-DF2 by 0.30 eV (59%). A second check judged r²SCAN+rVV10's mean errors by pass marks that we fixed beforehand. Its measurements are mostly of small molecules, and its desorptions mostly of weakly bound ones, near 200 K. The 55 free-energy barriers to desorption from metals were 22% off, mostly too high, which passes, but is no better than guessing one value for all (rev-vdW-DF2 was 30% off, mostly too low, and misses). Without Au and Ag r²SCAN+rVV10's error is 32%, which would miss. The 31 on bare oxides and graphite were 18% off, which passes (rev-vdW-DF2 was 29% off, and misses). The 20 prefactors of desorption were 1.5 decades off, mostly too high, which only just passes, but is no better than guessing one value for all. The 16 free-energy barriers to a first reaction on metals were 26% off, mostly too low, which misses (rev-vdW-DF2 was 26% off, mostly too low, and misses). The 14 free-energy barriers to a layer's decomposition on metals were 51% off, mostly too high, which misses, and is no better than guessing one value for all (rev-vdW-DF2 was 50% off, and misses). The worst was four times too high, in a perfect layer that left its fragments no free site, and 3 more layers gave no value. The 10 chances that a precursor reacts at a collision were 4.2 decades off, too high in 8, which misses, and is no better than guessing one value for all (rev-vdW-DF2 was 4.0 decades off, too high in 8, and misses). About half of those references are our estimates from the dose that saturates a face, whereas the calculation is for its best site. The 12 chances that H₂ or CH₄ reacts at a collision with a metal were 1.6 decades off, too high in 12, which passes (rev-vdW-DF2 was 1.0 decades off, too high in 10, and passes). The 43 full layers' densities were 27% off, which misses. On metals the outcome was right for 42 of 43 molecules that react on heating, and 18 of 27 that leave whole, which misses. Another 5 of its slowest cases hadn't ended. No rate was checked for a precursor of Mo, Ru or Hf, on a native oxide, or for any precursor on a layer.", "definitions": "Energies are electronic ones, in eV, with no zero-point term. A binding energy, a top and a reaction energy count from the surface and the molecule apart, and are negative where they lie lower. A reaction's top is its highest saddle, or what stands in for one, and its products may lie higher still. Its barrier is that top above the whole molecule's bound state, as it's given. No barrier was searched between that state and the gas or a path's start, so the desorption barrier is taken as the binding's size. A reaction's values are those of the site where its path was followed, and its product may lie lower at another. A table of the fastest reaction's rates takes each method's own fastest at each temperature. But on a layer each reaction's way in from the gas was followed too, and gives the top where it's the harder step. A layer's loss counts from the intact layer, with any co-reactant apart. It's that of one of the better-held molecules, so a weaker one may go sooner, and the last ones later. A method that has no value for it is given r²SCAN+rVV10's in the fates. Those and the uptakes are a freshly dosed layer's, before any co-reactant. A star marks what is bound to the surface, and ·H a molecule or ligand that has taken up a hydrogen.", "rates": {"about": "Rates are by transition-state theory, from each named method's energies on r²SCAN+rVV10's structures, with a value for each temperature. The spread is the range of the methods' logarithms. rev-vdW-DF2 and optB88-vdW are close kin, so their agreement shows little. Gases are ideal, with their translation, rigid rotation, symmetry number and spin. Calculated vibrations are r²SCAN+rVV10's harmonic ones, of the whole molecule and of the surface's light atoms that it engages. A small imaginary one counts as real, and any under 50 cm⁻¹ is raised to that. Vibrations from the clean face are r²SCAN+rVV10's harmonic ones for the same sort of state without the inhibitor, so they leave out any entropy that crowding takes. Estimated vibrations come from a rule of ours, which turns a gas's rigid motions into soft vibrations and is fitted to calculated ones, so their prefactors are only typical ones. On 919 calculated states, most of them outside that fit, it misses the free energy's thermal part by 12% on average (about 13-fold in a rate at 280 °C), and by far more with bulky ligands, so it's shifted to match a like calculated state where there is one. Every site is taken to cover 0.2 nm², to match the calculated one, to ignore its neighbours and to trap each molecule that strikes it while it's empty. Desorption follows from that by detailed balance. “At once” marks a constant over kT/h, about 10¹³ s⁻¹, where this theory fails and no spread is given. A reaction's rate is how fast an unreacted site is converted for good, if that were its only reaction. A product can fall back until its by-product leaves, or until a further step uses it up, which is assumed to take a second. Only the time that a site spends unreacted is counted, so a rate can exceed that step's. A layer's group that leaves as a molecule counts as lost only once it's in the gas. An H atom that splits off an arriving molecule on a metal is assumed not to return. The rate includes the wait for a molecule, so it can't exceed the collisions, and methods that all reach that limit may still differ on the barrier. Tunnelling, other conformers and a weakly bound molecule's free gliding are left out, so the spread isn't the whole error. These are single steps on an ideal face, and not rates of growth.", "celsius": [150, 250, 350], "pressures_Pa": {"precursor": 10, "inhibitor": 100}}, "surfaces": {"Cu(111)": {"is": "bare Cu(111)", "work_function_eV": {"r²SCAN+rVV10": 4.93}}, "ZrO₂": {"is": "hydroxylated monoclinic ZrO₂(-111), with 4.5 bridging OH per nm²", "note": "Every OH bridges two Zr, whereas half of those on the like face of HfO₂ are terminal, so the two differ in their sites as well as their cation.", "slab's_band_edges_from_the_vacuum_eV": {"r²SCAN+rVV10": {"highest_filled": -6.52, "lowest_empty": -2.09}, "HSE06-D3(BJ)": {"highest_filled": -7.22, "lowest_empty": -1.67}}}}, "precursor_on_the_clean_surfaces": {"Cu(111)": {"cell": "0.88 nm², 64 atoms before the gas, 4×4 k-points and 510 eV", "whole_molecule": {"held_by": "4 bonds between its Hf and the face's Cu and 3 bonds between its Cl and the face's Cu", "shortest_distances_Å": {"its Hf to the face's Cu": 2.51, "its Cl to the face's Cu": 2.43}, "its_most_stretched_bond": "Hf–Cl, by 8%", "bader_charge_of_the_bound_molecule_e": -0.3, "binding_energy_eV": {"r²SCAN+rVV10": -1.24, "rev-vdW-DF2": -0.72, "optB88-vdW": -0.78, "spread": "0.52 eV (42%)"}, "vibrations": "calculated", "desorption": {"log10_prefactor_per_second_at_250_C": 16.5, "log10_rate_constant_per_second": {"r²SCAN+rVV10": [3.0, 5.6, 7.4], "rev-vdW-DF2": [9.2, 10.6, 11.6], "optB88-vdW": [8.5, 10.1, 11.1], "spread": [6.2, 5.0, 4.2]}}}, "fastest_reaction_by_r²SCAN+rVV10_at_250_C": {"equation": "HfCl₄ → HfCl₃* + Cl*", "doubts": ["Some of these results are doubtful; see the notes after them."], "sort": "scission of its Hf–Cl bond", "lengths_at_its_top_Å": {"Hf–Cl, parting": 2.95}, "bader_charge_of_the_gas's_atoms_at_its_end_e": -0.21, "barrier_eV": {"r²SCAN+rVV10": 0.13, "rev-vdW-DF2": 0.08, "optB88-vdW": 0.08, "spread": "0.05 eV (38%)"}, "top_eV": {"r²SCAN+rVV10": -1.11, "rev-vdW-DF2": -0.64, "optB88-vdW": -0.7, "spread": "0.47 eV (42%)"}, "vibrations": "calculated", "log10_prefactor_per_second_at_250_C": 12.8, "notes_on_the_results": {"doubts": ["By r²SCAN+rVV10 at 250 °C its product mostly falls back, so its rate rests on the assumed further step, and would be higher if that is quicker, as when its parts move apart on the metal or one of them desorbs."]}}, "log10_rate_of_the_fastest_reaction_per_site_per_second": {"r²SCAN+rVV10": [0.0, -1.4, -3.1], "rev-vdW-DF2": [-4.6, -6.1, -7.0], "optB88-vdW": [-3.9, -5.5, -6.5], "spread": [4.6, 4.7, 3.9]}}, "ZrO₂": {"cell": "1.33 nm², 126 atoms before the gas, 1×1 k-points and 540 eV", "doubts": ["Some of these results are doubtful; see the notes after them."], "whole_molecule": {"held_by": "2 bonds between its Hf and the face's O, 2 bonds between its Cl and the face's Zr and 1 hydrogen bond between its Cl and the face's H", "shortest_distances_Å": {"its Hf to the face's O": 2.09, "its Cl to the face's Zr": 2.78, "its Cl to the face's H": 2.09}, "its_most_stretched_bond": "Hf–Cl, by 11%", "bader_charge_of_the_bound_molecule_e": -0.18, "binding_energy_eV": {"r²SCAN+rVV10": -3.46, "rev-vdW-DF2": -2.94, "optB88-vdW": -3.14, "HSE06-D3(BJ)": -3.88, "ωB97M-V": -3.7, "spread": "0.94 eV (27%)"}, "vibrations": "calculated", "desorption": {"log10_prefactor_per_second_at_250_C": 17.4, "log10_rate_constant_per_second": {"r²SCAN+rVV10": [-22.8, -15.1, -9.9], "rev-vdW-DF2": [-16.5, -10.0, -5.6], "optB88-vdW": [-18.9, -12.0, -7.3], "HSE06-D3(BJ)": [-27.7, -19.1, -13.2], "ωB97M-V": [-25.6, -17.3, -11.8], "spread": [11.2, 9.1, 7.6]}}}, "fastest_reaction_by_r²SCAN+rVV10_at_250_C": {"equation": "O–H* + HfCl₄ → O–HfCl₃* + HCl", "doubts": ["Some of these results are doubtful; see the notes after them."], "sort": "exchange of its Cl with the face's O–H", "lengths_at_its_top_Å": {"O–H, parting": 1.11, "H–Cl, forming": 1.68, "Hf–O, forming": 1.95}, "barrier_eV": {"r²SCAN+rVV10": 1.1, "rev-vdW-DF2": 0.98, "optB88-vdW": 1.03, "HSE06-D3(BJ)": 1.07, "ωB97M-V": 1.29, "spread": "0.31 eV (28%)"}, "reaction_energy_with_the_by_product_in_the_gas_eV": {"r²SCAN+rVV10": -1.85, "rev-vdW-DF2": -1.54, "optB88-vdW": -1.66, "HSE06-D3(BJ)": -2.25, "ωB97M-V": -2.0, "spread": "0.71 eV (38%)"}, "desorption_barrier_of_the_by_product_eV": {"r²SCAN+rVV10": 0.56, "rev-vdW-DF2": 0.51, "optB88-vdW": 0.56, "HSE06-D3(BJ)": 0.61, "ωB97M-V": 0.51, "spread": "0.10 eV (18%)"}, "vibrations": "calculated and estimated", "log10_prefactor_per_second_at_250_C": 13.2, "notes_on_the_results": {"doubts": ["A stretch of its way has no located saddle, and a higher one may lie there.", "Its top has no imaginary vibration among the atoms that were moved, so it's very flat, or needs more of the face to move.", "One of its bonds parts where no saddle was located, so its saddle is that of another stage.", "Its saddle is very loose, or another motion's."]}}, "log10_rate_of_the_fastest_reaction_per_site_per_second": {"r²SCAN+rVV10": [-1.7, 1.6, 3.6], "rev-vdW-DF2": [0.8, 3.3, 4.0], "optB88-vdW": [-0.1, 2.8, 4.0], "HSE06-D3(BJ)": [-1.8, 1.5, 3.6], "ωB97M-V": [-2.9, 0.4, 2.6], "spread": [3.7, 2.9, 1.4]}, "other_reactions": [{"equation": "HfCl₄ → HfCl₃* + Cl*", "doubts": ["Some of these results are doubtful; see the notes after them."], "notes_on_the_results": {"doubts": ["At 250 °C its product mostly falls back.", "Its product is only a shoulder just past the saddle, and no settled form of it was found.", "Its top has no imaginary vibration among the atoms that were moved, so it's very flat, or needs more of the face to move.", "Its saddle is very loose, or another motion's."]}}], "notes_on_the_results": {"doubts": ["The face has rearranged under the bound molecule, in that 1 of its Zr–O bonds parted. The binding includes that, and no barrier to it was searched for."]}}}, "inhibitor_on_the_clean_surfaces": {"Cu(111)": {"cell": "1.48 nm², 108 atoms before the gas, 3×3 k-points and 540 eV", "whole_molecule": {"held_by": "no bond or hydrogen bond, going by distances", "shortest_distances_Å": {"its O to the face's Cu": 2.24}, "bader_charge_of_the_bound_molecule_e": -0.05, "binding_energy_eV": {"r²SCAN+rVV10": -1.28, "rev-vdW-DF2": -0.89, "optB88-vdW": -1.09, "spread": "0.39 eV (30%)"}, "vibrations": "calculated", "desorption": {"log10_prefactor_per_second_at_250_C": 18.7, "log10_rate_constant_per_second": {"r²SCAN+rVV10": [4.3, 7.1, 8.9], "rev-vdW-DF2": [9.0, 10.9, 12.1], "optB88-vdW": [6.6, 8.9, 10.5], "spread": [4.7, 3.8, 3.2]}}}, "fastest_reaction_by_r²SCAN+rVV10_at_250_C": {"equation": "Si(nPr)(OMe)₃ → C₆H₁₅O₃Si* + H*, by C–H scission", "doubts": ["Some of these results are doubtful; see the notes after them."], "sort": "scission of one of its C–H bonds", "lengths_at_its_top_Å": {"C–H, parting": 1.71}, "bader_charge_of_the_gas's_atoms_at_its_end_e": -0.66, "barrier_eV": {"r²SCAN+rVV10": 1.35, "rev-vdW-DF2": 1.44, "optB88-vdW": 1.56, "spread": "0.21 eV (16%)"}, "top_eV": {"r²SCAN+rVV10": 0.07, "rev-vdW-DF2": 0.55, "optB88-vdW": 0.47, "spread": "0.48 eV"}, "reaction_energy_eV": {"r²SCAN+rVV10": -0.72, "rev-vdW-DF2": -0.12, "optB88-vdW": -0.22, "spread": "0.60 eV (83%)"}, "vibrations": "calculated and estimated", "log10_prefactor_per_second_at_250_C": 12.2, "notes_on_the_results": {"doubts": ["By r²SCAN+rVV10 at 250 °C its H could return within a second, so its rate holds only if that H is carried off.", "Its reaction energy is that of a lower form of the product, to which no way was calculated."]}}, "log10_rate_of_the_fastest_reaction_per_site_per_second": {"r²SCAN+rVV10": [-2.1, -1.2, -1.2], "rev-vdW-DF2": [-6.8, -5.8, -5.1], "optB88-vdW": [-5.9, -5.1, -4.5], "spread": [4.7, 4.6, 3.9]}, "other_reactions": [{"equation": "Si(nPr)(OMe)₃ → Si(nPr)(OMe)₂* + OMe*", "doubts": ["Some of these results are doubtful; see the notes after them."], "r²SCAN+rVV10": {"reaction_energy_eV": -0.55}, "notes_on_the_results": {"doubts": ["At 250 °C its product mostly falls back.", "Its reaction energy is that of a lower form of the product, to which no way was calculated."]}}]}, "ZrO₂": {"cell": "1.33 nm², 126 atoms before the gas, 1×1 k-points and 540 eV", "doubts": ["Some of these results are doubtful; see the notes after them."], "whole_molecule": {"held_by": "2 bonds between its O and the face's Zr, 2 bonds between its Si and the face's O and 1 hydrogen bond between its O and the face's H", "shortest_distances_Å": {"its O to the face's Zr": 2.2, "its Si to the face's O": 1.84, "its O to the face's H": 1.5}, "its_most_stretched_bond": "Si–O, by 11%", "bader_charge_of_the_bound_molecule_e": 0.14, "binding_energy_eV": {"r²SCAN+rVV10": -2.24, "rev-vdW-DF2": -1.83, "optB88-vdW": -2.02, "HSE06-D3(BJ)": -2.48, "ωB97M-V": -2.33, "spread": "0.65 eV (29%)"}, "vibrations": "calculated", "desorption": {"log10_prefactor_per_second_at_250_C": 23.6, "log10_rate_constant_per_second": {"r²SCAN+rVV10": [-2.1, 2.8, 6.1], "rev-vdW-DF2": [2.9, 6.8, 9.5], "optB88-vdW": [0.6, 5.0, 8.0], "HSE06-D3(BJ)": [-4.9, 0.5, 4.2], "ωB97M-V": [-3.2, 1.9, 5.4], "spread": [7.8, 6.3, 5.3]}}}, "fastest_reaction_by_r²SCAN+rVV10_at_250_C": {"equation": "O–H* + Si(nPr)(OMe)₃ → O–Si(nPr)(OMe)₂* + MeOH", "sort": "exchange of its OMe with the face's O–H", "lengths_at_its_top_Å": {"O–H, parting": 1.53, "Si–O, parting": 2.52, "H–O, forming": 1.01, "Si–O, forming": 1.79}, "barrier_eV": {"r²SCAN+rVV10": 0.53, "rev-vdW-DF2": 0.42, "optB88-vdW": 0.39, "HSE06-D3(BJ)": 0.53, "ωB97M-V": 0.56, "spread": "0.17 eV (32%)"}, "reaction_energy_with_the_by_product_in_the_gas_eV": {"r²SCAN+rVV10": -1.12, "rev-vdW-DF2": -0.9, "optB88-vdW": -1.05, "HSE06-D3(BJ)": -1.39, "ωB97M-V": -1.19, "spread": "0.49 eV (44%)"}, "the_same_with_the_product_settled_to_a_lower_form_which_the_rates_do_not_use_eV": {"r²SCAN+rVV10": -1.74, "rev-vdW-DF2": -1.49, "optB88-vdW": -1.65, "HSE06-D3(BJ)": -2.06, "ωB97M-V": -1.89, "spread": "0.57 eV (33%)"}, "vibrations": "calculated", "log10_prefactor_per_second_at_250_C": 13.2}, "log10_rate_of_the_fastest_reaction_per_site_per_second": {"r²SCAN+rVV10": [5.2, 5.3, 5.2], "rev-vdW-DF2": [5.3, 5.3, 5.0], "optB88-vdW": [5.3, 5.3, 5.2], "HSE06-D3(BJ)": [5.3, 5.3, 5.2], "ωB97M-V": [5.2, 5.3, 5.2], "spread": [0.1, 0.0, 0.2]}, "other_reactions": [{"equation": "Si(nPr)(OMe)₃ → Si(nPr)(OMe)₂* + OMe*, with one of the face's OH pulled off it and onto the Si", "notes_on_the_results": {"doubts": ["At 250 °C its product mostly falls back."]}}], "notes_on_the_results": {"doubts": ["The face has rearranged under the bound molecule, in that 1 of its Zr–O bonds parted. The binding includes that, and no barrier to it was searched for."]}}}, "inhibitor_layers": {"Cu(111)": {"form": "a layer of SiC₆H₁₅O₃ from Si(nPr)(OMe)₃, held by C–Cu and O–Cu bonds (Si(nPr)(OMe)₃ → SiC₆H₁₅O₃* + ½ H₂)", "molecules_in_the_cell": 3, "molecules_per_nm2": 2.0, "height_Å": 6.2, "bonds_to_the_face": {"C–Cu": {"for_each_molecule": 1.0, "mean_Å": 2.05}}, "share_of_the_face_hidden_from_above": 0.94, "widest_opening_from_above_Å": 1.5, "widest_opening_with_one_missing_Å": 4.8, "energy_of_adding_the_first_eV": {"r²SCAN+rVV10": -0.35, "rev-vdW-DF2": 0.07, "optB88-vdW": -0.09, "spread": "0.42 eV (120%)"}, "notes_on_the_results": {"doubts": ["By r²SCAN+rVV10 this form wouldn't be taken up in 100 s at 100 Pa and then stay for a second, between 100 and 300 °C, so the layer may not form.", "At 200 °C, with the inhibitor at 100 Pa and what it gives off at 0.1 Pa, this layer's free energy is about 1.4 eV a cell above that of the clean face, by r²SCAN+rVV10 and a lone molecule's thermal terms. So it would fill only with more of the inhibitor, or less of that gas."]}}, "ZrO₂": {"form": "a layer of SiC₅H₁₃O₂ from Si(nPr)(OMe)₃, held by Si–O and O–Zr bonds, in place of some of the face's H (Si(nPr)(OMe)₃ + H* → SiC₅H₁₃O₂* + CH₄O)", "doubts": ["Some of these results are doubtful; see the notes after them."], "molecules_in_the_cell": 3, "molecules_per_nm2": 2.3, "height_Å": 5.3, "bonds_to_the_face": {"Si–O": {"for_each_molecule": 1.7, "mean_Å": 1.73}, "O–Zr": {"for_each_molecule": 2.0, "mean_Å": 2.33}}, "share_of_the_face_hidden_from_above": 0.91, "widest_opening_from_above_Å": 1.0, "widest_opening_with_one_missing_Å": 5.6, "face's_protons_left_in_the_cell": {"O–H": 3}, "energy_of_adding_the_first_eV": {"r²SCAN+rVV10": -1.74, "rev-vdW-DF2": -1.49, "optB88-vdW": -1.65, "HSE06-D3(BJ)": -2.06, "ωB97M-V": -1.89, "spread": "0.57 eV (33%)"}, "notes_on_the_results": {"doubts": ["Its first molecule's energy is -1.74 eV in r²SCAN+rVV10, where the separate calculation of its reactions on the clean face gave -1.12, at another site or in another pose or cell."]}}}, "precursor_on_a_full_layer": {"Cu(111)": "It wasn't calculated, since this layer isn't shown to stay at any of these temperatures, by any of the methods."}, "precursor_on_a_layer_with_one_molecule_missing": {"Cu(111)": "It wasn't calculated, since this layer isn't shown to stay at any of these temperatures, by any of the methods.", "ZrO₂": {"cell": "1.33 nm², with 166 atoms in the slab and its layer, 1×1 k-points and a cutoff of 540 eV", "not_searched": ["The clean face's reaction HfCl₄ → HfCl₃* + Cl* wasn't searched here."], "whole_molecule": {"held_by": "bonding of its Hf to the face's O, bonding of its Cl to the face's Zr and hydrogen bonding of its Cl to the face's H", "shortest_distances_Å": {"its Cl to the face's Zr": 2.65, "its Hf to the face's O": 2.08}, "height_of_its_Hf_above_the_undisturbed_layer's_highest_heavy_atom_Å": -3.2, "bader_charge_of_the_bound_molecule_e": -0.12, "binding_energy_eV": {"r²SCAN+rVV10": -3.21, "rev-vdW-DF2": -2.72, "optB88-vdW": -3.04, "HSE06-D3(BJ)": -3.56, "ωB97M-V": -3.52, "spread": "0.84 eV (26%)"}, "vibrations": "estimated", "desorption": {"log10_prefactor_per_second_at_250_C": 17.3, "log10_rate_constant_per_second": {"r²SCAN+rVV10": [-19.6, -12.5, -7.7], "rev-vdW-DF2": [-13.8, -7.8, -3.8], "optB88-vdW": [-17.6, -10.9, -6.4], "HSE06-D3(BJ)": [-23.7, -15.9, -10.6], "ωB97M-V": [-23.3, -15.5, -10.3], "spread": [9.9, 8.1, 6.8]}}}, "fastest_reaction_by_r²SCAN+rVV10_at_250_C": {"equation": "O–H* + HfCl₄ → O–HfCl₃* + HCl", "sort": "exchange of its Cl with the face's O–H", "reaction_energy_with_the_by_product_in_the_gas_eV": {"r²SCAN+rVV10": -1.89, "rev-vdW-DF2": -1.61, "optB88-vdW": -1.84, "HSE06-D3(BJ)": -2.22, "ωB97M-V": -2.12, "spread": "0.61 eV (32%)"}, "desorption_barrier_of_the_by_product_eV": {"r²SCAN+rVV10": 0.45, "rev-vdW-DF2": 0.41, "optB88-vdW": 0.48, "HSE06-D3(BJ)": 0.49, "ωB97M-V": 0.41, "spread": "0.08 eV (18%)"}, "vibrations": "from the clean face and estimated", "notes_on_the_results": {"doubts": ["Its energy rises all the way to its products, with no transition state."]}}, "log10_rate_of_the_fastest_reaction_per_site_per_second": {"r²SCAN+rVV10": [2.0, 4.0, 4.1], "rev-vdW-DF2": [4.0, 4.1, 4.1], "optB88-vdW": [3.3, 4.1, 4.1], "HSE06-D3(BJ)": [1.8, 4.0, 4.1], "ωB97M-V": [1.0, 3.6, 4.1], "spread": [3.0, 0.5, 0.0]}, "other_reactions": [{"equation": "[C₅H₁₃O₂Si]* + HfCl₄ → Cl* + [C₅H₁₃O₂Si]HfCl₃*, where the inhibitor's group is in square brackets", "doubts": ["Some of these results are doubtful; see the notes after them."], "notes_on_the_results": {"doubts": ["At 250 °C its product mostly falls back.", "Other bonds changed too, or an inhibitor was pushed up, and the energies include that."]}}]}}, "comparison": {"about": "These are calculated steps on ideal slabs, and no forecast of whether or where a film grows, even where the methods agree. A rule that we built on such steps called 22 of 50 published cases of selective deposition rightly (44%), where always saying “no selectivity” gets 25. What follows comes from the same states as the rates above. The precursor's uptake is how often an empty site gains it for at least a second. Where the bound molecule stays that long, every collision is assumed to count, less any that a calculated saddle before that state turns back. Otherwise it's the collisions times the chance of its likeliest reaction that leaves its central atom there. It has a range where a product can fall back or carry that atom off, or where the whole molecule, if it ignored its neighbours, would fill most sites but leaves within a second, as the further step that uses that state up takes a second or no time. Where r²SCAN+rVV10 has a by-product leave within that second, its calculated exit is the further step, and gives no range. By our own criterion the inhibitor stays where a lone molecule takes the layer's form within 100 s at 100 Pa, and then can't return to the gas within a second. A form that loses an H to a metal, or an acidic one to a bare metallic nitride's N or a metal's adsorbed O (whose hop to the metal is assumed), stays instead unless it's over 0.2 eV uphill in free energy, with that H adsorbed or gone as H₂ at 0.1 Pa, and always where we lack the H's energy. The layer is then taken to be complete, unless heat removes one of its molecules, or takes one over the top of a scission on a metal (other than a β hydrogen's), within a second, which may only thin it, and the precursor then has no rate. Nor has it where a form that wouldn't last crosses such a top, or loses one of two fragments other than H, sooner than it returns to the gas. Otherwise, where no form stays the surface is taken to be clean, though a few molecules may still break there, and where only another form does, whose layer wasn't calculated, the precursor has no rate. A layer is full by our own cut-off on what a further molecule gains, and a missing molecule's site is as it was before the inhibitor came. Further bonds, cross-links and reactions of a molecule's leftover ligands are left out, and only a few sorts of loss were searched. A form that has given off a by-product is assumed not to return, though on a hydroxylated oxide it might, by taking a neighbouring OH's proton.", "the_inhibitor's_fate": {"Cu(111)": {"r²SCAN+rVV10": ["doesn't stay", "doesn't stay", "doesn't stay"], "rev-vdW-DF2": ["doesn't stay", "doesn't stay", "doesn't stay"], "optB88-vdW": ["doesn't stay", "doesn't stay", "doesn't stay"]}, "ZrO₂": {"note": "These leave out its decomposition, which has no calculated rate.", "r²SCAN+rVV10": ["stays unless it decomposes", "stays unless it decomposes", "stays unless it decomposes"], "rev-vdW-DF2": ["stays unless it decomposes", "stays unless it decomposes", "stays unless it decomposes"], "optB88-vdW": ["stays unless it decomposes", "stays unless it decomposes", "stays unless it decomposes"], "HSE06-D3(BJ)": ["stays unless it decomposes", "stays unless it decomposes", "stays unless it decomposes"], "ωB97M-V": ["stays unless it decomposes", "stays unless it decomposes", "stays unless it decomposes"]}}, "log10_of_the_precursor's_uptake_on_Cu(111)_over_that_on_ZrO₂": {"without the inhibitor": {"r²SCAN+rVV10": ["-3.0 to 0.0", "-5.5 to 0.0", "-7.2 to 0.0"], "rev-vdW-DF2": ["-8.8 to 0.0", "-10.2 to 0.0", "-11.1 to -0.1"], "optB88-vdW": ["-8.1 to 0.0", "-9.6 to 0.0", "-10.6 to 0.0"], "spread": [5.8, 4.7, 3.9]}}, "at_250_C": {"the inhibitor": "By r²SCAN+rVV10, on Cu(111) the inhibitor doesn't stay, and on ZrO₂ it stays unless it decomposes. On ZrO₂ no path was found for a loss by heat (C₅H₁₃O₂Si* + H* → C₃H₈ + C₂H₆O₂Si*), but its energy is only +0.7 eV, so heat may thin the layer. On ZrO₂ each of its molecules keeps a reactive group on its Si, whose further reactions are left out. On ZrO₂ no rate is given for the layer's loss by heat or H₂O.", "without the inhibitor": "By r²SCAN+rVV10, on Cu(111) the precursor is taken up by reacting (HfCl₄ → HfCl₃* + Cl*), at about 10^-1 s⁻¹, or at about 10^4 s⁻¹ if that product, which can fall back, is used up at once. On ZrO₂ the precursor binds by 3.5 eV and stays, and is assumed to be taken up at every collision, which is an upper limit, as any barrier on its way in is left out. On ZrO₂ the face has to rearrange to reach its bound state. Its calculated uptake is left undecided between the two by all 3 methods."}}, "run_times": {"about": "Measured hours of all the calculations that this pair draws on, most of which other records share. A card is a GPU.", "programs": ["dft", "dft", "PET-MAD-S 1.6.0", "dft-python", "simple-dftd3 1.7"], "r²SCAN+rVV10": {"core_hours": 1116.31, "card_hours": 0.19}, "rev-vdW-DF2": {"core_hours": 90.03}, "optB88-vdW": {"core_hours": 92.76}, "HSE06-D3(BJ)": {"core_hours": 66.21, "card_hours": 0.18}, "ωB97M-V": {"core_hours": 352.5, "card_hours": 0.48}, "searches, and other runs": {"core_hours": 552.13, "card_hours": 0.29}}}